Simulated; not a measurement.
{"material": "amorphous SiO₂/largely crystalline HfO₂ with an oxide layer of 75% Al and 25% Gd", "family": "dipole layers between amorphous silica and largely crystalline hafnia", "design": {"dopant": "Al", "codopant": "Gd", "share": 25}, "added_cations_1e14_per_cm2": {"Al": 5.44, "Gd": 1.81}, "method": "Learned potentials made this structure. NEP89 quenched the two films, and PET-MAD relaxed them, and then, with every mass set to 25 u, melted the middle of the stack at 5000 K, held it at 3200 K for 4.5 ps, cooled it to 1400 K in 9 ps and then to 100 K, and relaxed it. r²SCAN in VASP at 420 eV (PAW, Γ point, dipole correction) then relaxed it for up to 12 steps, towards 0.12 eV/Å. Atoms tagged 0 stayed where the potentials put them, and those tagged 2 moved as one body. A threshold shift is the vacuum step of a blank, which is the same stack with a layer of HfO₂, less this stack's. The learned potential is poor for open 4f shells, so it melted Y in place of Gd, and only the DFT relaxation tells the two apart. There Gd is trivalent, with its 4f electrons held in the core, so their levels are left out of the gap. Our DFT code has no PAW file of Eu, Gd or Yb with 4f in the core, so VASP calculated these cells. The undoped ones are our DFT code's.", "check_against_measurements": "This method missed its check: for six elements, differences between mean shifts were 0.32 V off, where 0.25 was allowed and predicting no change gives 0.44. That supports a large change's direction, and not its size. The other quantities are unchecked. Measured with Al alone, in other stacks: +40 mV for each 10¹⁴/cm² (Suarez-Segovia et al., IEEE Electron Device Letters), and +0.12 V for 0.56 nm of its oxide (Zheng et al., IEEE Transactions on Electron Devices, 2022). Measured with Gd alone, in other stacks: about −0.35 V from a cap of unknown dose, though +0.11 V without the gate's silicon overlayer (Caraveo-Frescas et al., Applied Physics Letters, 2012).", "limits": "There is no silicon channel, gate metal or fixed charge, and the layer was put at the interface by hand. The potentials have no explicit long-range electrostatics. PET-MAD's energies favour large dipoles more than r²SCAN's do, so it probably exaggerates differences between layers. The slab's free faces can set its gap. The melt's height is fixed by an assumed volume for each oxide, which the added thickness mostly repeats.", "note": "This is one small glass. Its step scatters from glass to glass by 0.6 to 1.2 V, depending on the layer, so only the mean of many is a prediction. A state's shares are of its weight inside VASP's PAW spheres, and another division would give other shares.", "zero_of_the_shifts": "The blank only adds HfO₂ to HfO₂, which should shift nothing, yet its vacuum step lies 0.26 ± 0.05 V from that of the stack with no layer, for an unknown cause. So the zero of these shifts is unsure by about that much, and those from the blank were mostly more negative than the measured ones. This layer's mean shift is negative from the blank and positive from the stack with no layer, so the calculation doesn't show which way it moves a threshold.", "threshold_shift_of_all_cells_V": {"mean": -0.094, "standard_error": 0.076, "cells": 127, "mean_from_the_stack_with_no_layer": 0.171}, "r2SCAN": {"vacuum_step_hafnia_less_silica_eV": -1.92, "slab_gap_eV": 3.803, "highest_filled_state_shares": {"O": 0.95, "Si": 0.01, "Hf": 0.01, "Al": 0.0, "Gd": 0.02}, "lowest_empty_state_shares": {"O": 0.15, "Si": 0.0, "Hf": 0.85, "Al": 0.0, "Gd": 0.0}, "threshold_shift_V": 0.079, "largest_force_left_eV_per_angstrom": 0.099, "dopants": {"Al": {"effective_coordination_number": 4.56, "oxygen_bond_angstrom": 1.837, "share_of_its_oxygens_on_Si": 0.35, "share_of_its_oxygens_on_Hf": 0.57}, "Gd": {"effective_coordination_number": 4.69, "oxygen_bond_angstrom": 2.231, "share_of_its_oxygens_on_Si": 0.33, "share_of_its_oxygens_on_Hf": 0.44}}, "Si_O_Si_bridges": 43, "oxygens_on_one_Si": 10, "O_O_bonds": 0}, "structure_from_the_learned_potentials": {"cell_angstrom": [10.5, 10.5, 29.0], "elements": "O Si O Si O O Si Si O Si O Si O O O O Si O O O O Si Si O O O Si O O O O O Si O O O O Si O O O O Si O O Si Si Si O O O Si O O Si O O O O O O Si Si O O O O O Si Si Si Si O Hf O O Hf O O O Hf Hf O O O Hf O Hf O Hf O O Hf O O O O Hf O O O O O Hf Hf O O Hf Hf O O Hf Hf O Hf O O Hf O O O O O O O O Hf O Hf O Hf O O O O O O Hf O O O Hf Hf Hf O Al O O O O O O Al Al O O Al Al O O Gd Al O Gd", "tags": "00111000011111000101011110011001010101110110101111110011011000000000001111222222211212111121222212111111212122222222212111122221112212121111211111111111111111111111", "positions_angstrom": [[10.264, 2.8, 5.564], [2.263, 7.018, 7.108], [7.003, 7.444, 15.321], [9.461, 1.904, 13.527], [3.836, 8.017, 11.04], [3.798, 2.827, 8.353], [10.419, 5.594, 7.604], [8.931, 3.667, 6.073], [3.517, 6.931, 6.105], [4.851, 8.758, 12.056], [4.332, 1.072, 10.176], [3.551, 2.47, 9.929], [7.545, 3.88, 10.955], [5.802, 9.646, 11.084], [2.628, 7.058, 8.689], [5.298, 7.05, 7.929], [6.586, 6.3, 8.521], [5.765, 7.909, 13.117], [7.691, 7.498, 8.586], [8.728, 6.347, 10.685], [1.378, 5.684, 6.925], [2.564, 9.917, 13.726], [2.119, 9.829, 16.82], [9.281, 2.308, 10.02], [1.658, 6.435, 15.277], [4.754, 1.205, 6.412], [3.985, 2.627, 6.749], [6.912, 1.354, 10.223], [2.269, 0.718, 12.828], [5.816, 10.239, 8.383], [1.142, 0.468, 6.194], [4.137, 9.613, 13.318], [9.658, 3.0, 8.634], [2.524, 10.298, 15.324], [2.437, 2.69, 6.201], [2.475, 3.912, 12.859], [10.167, 6.987, 8.38], [7.391, 5.472, 11.157], [4.082, 3.737, 10.761], [6.992, 10.092, 14.769], [7.506, 3.908, 5.287], [1.324, 8.217, 10.605], [5.729, 0.298, 9.934], [3.308, 9.922, 7.504], [0.433, 0.174, 11.065], [5.055, 7.336, 6.342], [0.461, 9.451, 10.028], [9.029, 7.413, 9.475], [6.27, 5.877, 10.05], [8.223, 1.856, 12.479], [9.434, 8.891, 9.966], [3.316, 4.76, 11.796], [1.452, 8.335, 6.6], [1.031, 9.946, 8.601], [2.584, 7.249, 10.306], [2.049, 2.16, 10.51], [5.306, 8.948, 6.118], [2.363, 5.776, 10.913], [7.088, 5.731, 12.714], [5.923, 6.235, 5.476], [10.247, 4.506, 8.786], [1.723, 9.815, 7.179], [6.281, 4.722, 6.048], [6.855, 5.044, 7.537], [4.933, 3.802, 6.12], [8.547, 2.899, 7.456], [9.44, 5.187, 6.383], [0.447, 2.175, 8.049], [0.943, 2.064, 6.479], [4.836, 10.209, 7.077], [1.303, 1.37, 11.71], [7.953, 2.334, 10.952], [0.544, 7.537, 19.477], [10.06, 9.212, 18.766], [0.64, 6.393, 23.65], [0.635, 8.834, 23.712], [9.39, 2.447, 23.289], [2.386, 6.442, 21.691], [4.136, 6.392, 23.648], [2.387, 1.194, 21.707], [2.386, 7.688, 23.28], [6.304, 4.371, 16.585], [8.426, 9.546, 16.797], [9.386, 9.167, 21.898], [0.662, 2.176, 19.371], [5.889, 2.446, 23.289], [2.785, 0.268, 17.965], [7.088, 0.637, 16.646], [8.577, 10.313, 19.63], [2.395, 6.672, 19.578], [5.884, 6.446, 21.691], [3.131, 2.622, 19.257], [0.639, 5.029, 22.173], [2.387, 3.912, 21.892], [7.638, 8.835, 23.713], [0.638, 3.591, 23.708], [5.814, 0.738, 18.222], [9.387, 7.69, 23.282], [0.931, 5.073, 19.992], [8.258, 4.979, 16.249], [6.116, 6.149, 17.689], [9.633, 4.193, 18.446], [7.328, 2.52, 19.875], [9.474, 5.924, 19.488], [4.137, 10.281, 22.189], [8.881, 7.415, 18.294], [9.39, 6.442, 21.695], [1.569, 3.721, 18.499], [7.638, 10.282, 22.192], [5.889, 3.917, 21.894], [7.638, 1.149, 23.666], [2.388, 2.444, 23.29], [0.637, 10.281, 22.19], [9.391, 3.912, 21.89], [7.641, 5.029, 22.171], [0.641, 1.147, 23.666], [4.135, 8.833, 23.71], [9.086, 1.743, 19.621], [4.138, 1.147, 23.665], [5.608, 9.296, 16.653], [5.376, 3.492, 18.092], [8.879, 1.534, 17.586], [10.442, 5.891, 13.496], [5.888, 9.171, 21.902], [7.641, 3.592, 23.704], [5.888, 1.198, 21.707], [5.886, 7.689, 23.28], [0.56, 9.627, 17.098], [7.189, 7.88, 17.264], [4.366, 7.285, 15.157], [4.137, 5.028, 22.173], [2.386, 9.167, 21.899], [7.568, 5.554, 20.059], [9.388, 1.193, 21.709], [2.594, 5.748, 17.771], [7.636, 6.394, 23.644], [4.058, 0.245, 20.081], [5.356, 2.19, 19.519], [3.967, 7.892, 19.618], [6.279, 8.405, 19.02], [4.137, 3.59, 23.706], [9.291, 3.261, 16.611], [4.526, 9.51, 18.489], [5.691, 6.497, 19.637], [5.496, 4.87, 14.948], [8.752, 9.582, 14.951], [9.522, 0.58, 14.439], [2.942, 8.427, 17.2], [4.337, 5.707, 12.527], [0.88, 3.457, 16.582], [4.092, 5.348, 20.085], [1.629, 8.66, 13.475], [5.7, 8.677, 14.858], [3.014, 6.863, 16.279], [0.278, 2.264, 12.618], [9.531, 3.223, 14.526], [5.253, 6.225, 13.844], [2.232, 1.045, 19.718], [9.578, 8.1, 14.565], [0.852, 10.254, 20.009], [1.127, 4.311, 14.348], [0.665, 7.388, 14.13], [7.192, 2.549, 16.071], [8.456, 6.093, 14.309]]}, "structure_after_r2SCAN": {"cell_angstrom": [10.5, 10.5, 29.0], "elements": "O Si O Si O O Si Si O Si O Si O O O O Si O O O O Si Si O O O Si O O O O O Si O O O O Si O O O O Si O O Si Si Si O O O Si O O Si O O O O O O Si Si O O O O O Si Si Si Si O Hf O O Hf O O O Hf Hf O O O Hf O Hf O Hf O O Hf O O O O Hf O O O O O Hf Hf O O Hf Hf O O Hf Hf O Hf O O Hf O O O O O O O O Hf O Hf O Hf O O O O O O Hf O O O Hf Hf Hf O Al O O O O O O Al Al O O Al Al O O Gd Al O Gd", "tags": "00111000011111000101011110011001010101110110101111110011011000000000001111222222211212111121222212111111212122222222212111122221112212121111211111111111111111111111", "positions_angstrom": [[10.264, 2.8, 5.564], [2.263, 7.018, 7.108], [7.269, 7.437, 15.073], [9.638, 1.962, 13.458], [3.892, 8.051, 10.978], [3.798, 2.827, 8.353], [10.419, 5.594, 7.604], [8.931, 3.667, 6.073], [3.517, 6.931, 6.105], [5.009, 8.711, 11.937], [4.395, 1.072, 10.184], [3.637, 2.475, 9.913], [7.601, 3.876, 10.871], [5.93, 9.616, 10.977], [2.628, 7.058, 8.689], [5.298, 7.05, 7.929], [6.586, 6.3, 8.521], [5.999, 7.872, 12.91], [7.691, 7.498, 8.586], [8.739, 6.356, 10.686], [1.378, 5.684, 6.925], [2.83, 9.95, 13.589], [2.35, 9.83, 16.616], [9.342, 2.277, 10.016], [1.918, 6.469, 15.089], [4.754, 1.205, 6.412], [3.985, 2.627, 6.749], [6.964, 1.364, 10.229], [2.538, 0.707, 12.636], [5.816, 10.239, 8.383], [1.142, 0.468, 6.194], [4.413, 9.596, 13.258], [9.658, 3.0, 8.634], [2.74, 10.404, 15.155], [2.437, 2.69, 6.201], [2.752, 3.82, 12.783], [10.167, 6.987, 8.38], [7.418, 5.45, 11.116], [4.245, 3.747, 10.68], [7.266, 10.076, 14.555], [7.506, 3.908, 5.287], [1.348, 8.186, 10.603], [5.79, 0.313, 9.908], [3.308, 9.922, 7.504], [0.526, 0.159, 11.068], [5.055, 7.336, 6.342], [0.495, 9.434, 10.031], [9.037, 7.426, 9.469], [6.276, 5.879, 10.051], [8.365, 1.92, 12.46], [9.459, 8.889, 9.994], [3.499, 4.76, 11.727], [1.452, 8.335, 6.6], [1.031, 9.946, 8.601], [2.63, 7.247, 10.296], [2.122, 2.196, 10.44], [5.306, 8.948, 6.118], [2.478, 5.765, 10.907], [7.157, 5.636, 12.695], [5.923, 6.235, 5.476], [10.247, 4.506, 8.786], [1.723, 9.815, 7.179], [6.281, 4.722, 6.048], [6.855, 5.044, 7.537], [4.933, 3.802, 6.12], [8.547, 2.899, 7.456], [9.44, 5.187, 6.383], [0.447, 2.175, 8.049], [0.943, 2.064, 6.479], [4.836, 10.209, 7.077], [1.45, 1.355, 11.635], [8.017, 2.334, 10.935], [0.774, 7.522, 19.203], [10.249, 9.18, 18.506], [0.888, 6.364, 23.35], [0.883, 8.806, 23.412], [9.637, 2.418, 22.989], [2.634, 6.413, 21.391], [4.383, 6.363, 23.348], [2.635, 1.165, 21.407], [2.634, 7.659, 22.98], [6.546, 4.34, 16.41], [8.683, 9.505, 16.604], [9.634, 9.138, 21.598], [0.956, 2.191, 19.15], [6.136, 2.418, 22.989], [3.01, 0.26, 17.763], [7.372, 0.617, 16.414], [8.801, 10.305, 19.388], [2.626, 6.687, 19.305], [6.131, 6.417, 21.39], [3.441, 2.566, 19.023], [0.887, 5.0, 21.873], [2.634, 3.883, 21.592], [7.885, 8.806, 23.413], [0.885, 3.562, 23.408], [6.071, 0.716, 17.952], [9.634, 7.661, 22.982], [1.179, 5.058, 19.699], [8.493, 4.99, 16.11], [6.343, 6.143, 17.436], [9.742, 4.087, 18.318], [7.602, 2.47, 19.652], [9.694, 5.895, 19.225], [4.385, 10.252, 21.889], [9.098, 7.384, 18.055], [9.637, 6.413, 21.394], [1.925, 3.692, 18.308], [7.886, 10.254, 21.892], [6.136, 3.888, 21.594], [7.886, 1.12, 23.366], [2.635, 2.415, 22.99], [0.885, 10.252, 21.89], [9.638, 3.884, 21.59], [7.888, 5.0, 21.871], [0.888, 1.118, 23.366], [4.383, 8.804, 23.41], [9.362, 1.744, 19.368], [4.386, 1.118, 23.365], [5.877, 9.274, 16.41], [5.668, 3.501, 17.945], [9.167, 1.478, 17.355], [10.745, 5.905, 13.277], [6.136, 9.142, 21.602], [7.888, 3.562, 23.404], [6.135, 1.169, 21.407], [6.134, 7.66, 22.98], [0.8, 9.569, 16.872], [7.418, 7.847, 17.012], [4.657, 7.274, 14.971], [4.384, 4.999, 21.873], [2.634, 9.138, 21.598], [7.802, 5.549, 19.793], [9.636, 1.164, 21.408], [2.884, 5.753, 17.522], [7.883, 6.365, 23.344], [4.336, 0.199, 19.819], [5.638, 2.124, 19.29], [4.203, 7.88, 19.347], [6.51, 8.376, 18.759], [4.384, 3.561, 23.406], [9.525, 3.255, 16.471], [4.795, 9.488, 18.221], [5.906, 6.484, 19.362], [5.624, 4.823, 14.848], [9.017, 9.57, 14.76], [9.712, 0.653, 14.393], [3.222, 8.45, 16.942], [4.497, 5.744, 12.432], [1.11, 3.474, 16.46], [4.31, 5.34, 19.809], [1.915, 8.682, 13.342], [5.941, 8.678, 14.615], [3.307, 6.862, 16.058], [0.481, 2.258, 12.582], [9.722, 3.324, 14.392], [5.537, 6.175, 13.694], [2.481, 1.013, 19.452], [9.85, 8.107, 14.349], [1.064, 10.247, 19.734], [1.396, 4.325, 14.24], [0.934, 7.402, 13.927], [7.459, 2.542, 15.91], [8.748, 6.034, 14.122]]}, "run_times": ["melt and quench of 2 cells with the learned potential PET-MAD, 64 runs (164 atoms): 2,095 to 5,584 s each on 4 vCPUs (AMD EPYC, Intel Xeon).", "r²SCAN relaxation in VASP, 128 runs (164 atoms): 663 to 18,390 s each on 16 vCPUs (AMD EPYC, Intel Xeon).", "HSE06 single point in VASP, 4 runs (164 atoms): 1,049 to 1,639 s each on 16 vCPUs (AMD EPYC, Intel Xeon)."]}